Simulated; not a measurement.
{"material": "amorphous Hf₈₂Si₁₈ oxide", "nominal_atomic_percent": {"Hf": 27.33, "O": 66.67, "Si": 6.0}, "how_its_cells_were_made": "The learned potential PET-MAD-S 1.6 cooled 6 melts of about 100 atoms (starting temperature 3900 to 4400 K) at 87 to 98 K/ps, with its pressure corrected to DFT's, to 45% of their starting temperature, and then to 300 K in a few ps. VASP, in r²SCAN+rVV10 without spin, then relaxed each glass's atoms and volume at 0 K. Springs kept the hot anions from pairing. So fast a quench leaves more disorder than a real glass has, and the composition may really crystallise or unmix.", "cell": "Number 6 of 6. One cell's values scatter about the glass's.", "atoms_in_the_cell": {"Hf": 27, "O": 66, "Si": 6}, "structure": {"method": "A learned potential's quench, last relaxed in r²SCAN+rVV10 by our DFT code.", "cubic_cell_side_angstrom": 10.712, "positions_angstrom": {"Hf": [[6.24, 8.7, 3.22], [3.57, 8.07, 1.18], [2.96, 6.19, 3.96], [2.45, 3.13, 4.51], [4.31, 1.27, 6.25], [0.04, 1.19, 3.0], [0.93, 6.24, 0.81], [4.3, 0.5, 10.05], [6.27, 6.29, 5.91], [8.05, 10.63, 5.64], [6.1, 1.62, 2.94], [10.65, 1.71, 6.08], [3.46, 2.9, 1.42], [8.66, 8.04, 0.8], [3.11, 10.71, 3.3], [0.69, 8.97, 5.46], [5.27, 5.3, 1.51], [9.63, 3.68, 8.5], [5.88, 7.88, 9.22], [9.9, 10.49, 8.66], [10.49, 5.38, 5.79], [2.0, 8.7, 8.98], [7.41, 0.19, 0.12], [2.08, 2.39, 8.48], [3.87, 8.38, 6.09], [7.0, 1.87, 8.12], [8.98, 7.51, 7.78]], "O": [[8.97, 4.22, 5.21], [4.11, 3.48, 5.74], [6.74, 10.49, 3.94], [5.06, 7.07, 0.17], [2.37, 8.06, 4.59], [7.04, 9.17, 1.35], [8.49, 1.15, 9.36], [0.06, 8.11, 0.86], [10.26, 10.23, 2.01], [6.9, 7.29, 7.58], [4.19, 6.43, 5.51], [0.95, 10.2, 10.14], [1.25, 10.61, 4.16], [6.24, 0.62, 6.55], [10.69, 7.32, 6.42], [6.66, 5.18, 4.24], [7.1, 5.31, 0.75], [3.84, 10.22, 5.28], [5.9, 8.21, 5.17], [8.48, 9.53, 7.4], [3.41, 0.66, 8.2], [4.4, 0.95, 1.5], [2.13, 7.11, 10.19], [8.54, 4.08, 2.63], [3.77, 4.64, 0.48], [8.01, 7.53, 3.01], [3.3, 4.34, 3.09], [10.33, 6.57, 3.97], [2.93, 2.05, 10.32], [9.27, 3.78, 0.09], [0.16, 3.61, 6.91], [2.08, 8.86, 7.0], [10.62, 8.47, 8.7], [9.42, 0.93, 4.49], [1.69, 5.03, 5.06], [2.97, 4.11, 8.03], [5.41, 3.31, 2.01], [8.7, 1.49, 6.84], [4.2, 1.61, 4.13], [0.06, 10.45, 6.65], [6.0, 9.81, 9.65], [2.16, 1.9, 6.29], [0.73, 3.62, 9.69], [7.08, 2.61, 4.31], [5.08, 2.61, 7.75], [5.45, 5.18, 7.38], [7.98, 7.46, 9.77], [8.35, 6.79, 5.66], [9.34, 9.0, 4.73], [9.66, 5.57, 7.93], [9.54, 6.07, 1.05], [0.48, 2.71, 4.37], [0.2, 1.58, 8.33], [6.02, 1.53, 9.94], [7.71, 3.64, 8.23], [9.04, 9.74, 10.45], [4.44, 9.31, 2.56], [4.72, 6.84, 2.74], [3.51, 9.35, 10.3], [4.24, 8.09, 8.04], [2.15, 1.83, 2.71], [2.07, 9.61, 1.73], [0.95, 4.3, 1.42], [7.54, 1.3, 1.7], [0.0, 1.86, 1.07], [2.19, 6.85, 2.13]], "Si": [[9.02, 7.45, 4.29], [7.81, 4.04, 4.12], [4.39, 4.02, 7.26], [0.13, 3.29, 0.46], [0.63, 9.66, 0.96], [8.53, 4.79, 1.18]]}}, "density": {"method": "The volume that VASP's r²SCAN+rVV10 gave after the learned potential's quench.", "known_error": "It was 4% from the measured density (root mean square) in 45 oxide glasses and dense films.", "g_per_cm3": 8.16}, "thermal_conductivity": {"method": "Calculated by the harmonic theory of Allen and Feldman, in r²SCAN+rVV10 without spin, by our plane-wave PAW DFT code. That relaxed the cell's atoms again at its volume, to 0.003 eV/Å, and found its force constants by perturbation theory, at 500 eV and Γ. They were interpolated to 4×4×4 wavevectors, with the long-ranged forces of the Born charges. A mode's diffusivity sums its couplings to the others by the heat flux, and we gave that sum's delta function a Gaussian's standard deviation of 1.2 meV, which is four spacings of the lower half of the modes. The modes have Bose–Einstein statistics, and the structure is frozen at every temperature. Anharmonicity, the long free paths of sound waves, any electrons' heat and a film's interfaces are left out.", "known_error": "It usually reads low, and it failed its check on films. For about 55 bulk oxide glasses at room temperature, it gave a median 0.8 of the measured value, and 0.65 to 1.1 for eight in ten. About a quarter of those were measured as diffusivities, which we multiplied by our own heat capacities. For 19 oxide and nitride films the median was 0.8 too, but that range was 0.5 to 1.6, and it predicted the changes between one laboratory's films no better than assuming none. In–Zn and In–Ga–Zn oxides read 0.45 to 0.75, and no oxide of Hf or Zr could be checked. Other temperatures are nearly unchecked, and the cold values can be much lower still, as Si₃N₄'s was at 100 K.", "at_300_k_w_per_m_k": 0.745, "along_x_y_and_z_at_300_k_w_per_m_k": [0.736, 0.744, 0.755], "by_temperature_w_per_m_k": {"100 K": 0.365, "150 K": 0.504, "200 K": 0.61, "250 K": 0.688, "300 K": 0.745, "400 K": 0.818, "500 K": 0.858, "600 K": 0.883}}, "dielectric_response": {"method": "Perturbation theory in r²SCAN+rVV10 by our DFT code, on a shifted 2×2×2 mesh, with the ions' part from the harmonic modes at Γ. One soft mode can dominate that part in a cell.", "known_error": "These weren't themselves checked against measurements. In 356 oxide cells both constants were a median 2% above those of a method in VASP, whose static constant erred by about 25% against measured oxides. That one was 1.6 to 1.8 times too high for five of nine films with much La or Zr, and only 0.4 to 0.6 of the four highest measured constants, those of Nb₂O₅, SrTa₂O₆, LaLuO₃ and a bismuth borate.", "electronic_dielectric_constant": 3.96, "static_dielectric_constant": 15.8, "mean_born_charges_e": {"Hf": 4.89, "O": -2.32, "Si": 3.49}}, "run_times": ["r²SCAN+rVV10 relaxation, perturbation theory with a field and Allen–Feldman sums in our DFT code (99 atoms): 704 s on 16 vCPUs (AMD EPYC)."]}